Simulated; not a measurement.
{"formula": "GdScO3", "space_group": "Pnma", "property": "relaxed structure and ground state", "method": {"name": "HSEsol", "program": "dft", "in_general": "The crystal is relaxed with density functional theory in a plane-wave PAW code, using HSEsol, a hybrid of PBEsol with a quarter of exact exchange at short range, with spin. DFT starts from a learned potential's guess (PET-MAD or PET-OMat) where that lies near the starting structure, and from the starting structure too where the guess goes far. A few collinear magnetic orders are tried wherever a moment survives, and the relaxation keeps the starting symmetry unless such an order lowers it. All this is at 0 K, for perfectly ordered crystals, without zero-point energy, spin–orbit coupling, a Hubbard U or long-range dispersion forces. Here r²SCAN relaxes each crystal first and searches its magnetic orders. HSEsol then relaxes it again on a coarser k-mesh, and its energy is corrected to the usual mesh by the change that r²SCAN shows between the two. In HSE06, where we tested it, that leaves an error of about 2 meV per atom in an insulator, and up to 20 in a metal. Where both functionals give a crystal no moments and a gap of over 0.15 eV, and r²SCAN shows that the coarser mesh displaces its structure, that is corrected in the same way.", "caveats": ["HSEsol keeps HSE06's screening length, which HSE06's authors chose partly by its agreement with 13 solids' measured band gaps, and this crystal may have been among them."]}, "values": {"volume_Å3_per_atom": 12.19, "density_g_per_cm3": 6.81, "formation_energy_eV_per_atom": -3.752, "band_gap_eV": 6.21, "least_direct_gap_eV": 6.21, "magnetic_order": "antiferromagnetic", "net_spin_moment_μB_per_formula_unit": 0.0, "largest_atomic_spin_moment_μB": 6.85}, "structure": {"cell": {"a": 5.699, "b": 7.875, "c": 5.435}, "sites": [["Gd", "4c", 0.0606, 0.25, 0.4814], ["Sc", "4a", 0, 0, 0], ["O", "4c", 0.4498, 0.25, 0.6219], ["O", "8d", 0.1964, 0.564, 0.6942]], "relaxed_in": "HSEsol", "starting_structure": "a measured one from the Crystallography Open Database", "before_relaxation": {"space_group": "Pnma", "cell": {"a": 5.742, "b": 7.926, "c": 5.482}, "sites": [["Gd", "4c", 0.0594, 0.25, 0.4839], ["Sc", "4a", 0, 0, 0], ["O", "4c", 0.4494, 0.25, 0.6201], ["O", "8d", 0.1956, 0.5623, 0.6927]]}}, "measured": ["Measured at an unlisted temperature: a = 5.742 Å, b = 7.926 Å and c = 5.482 Å (Zhurnal Neorganicheskoi Khimii 32, 2087, 1987; COD 1539552). The relaxed volume is 2.2% smaller. In the measured cell, the relaxed fractional coordinates put every atom within 0.02 Å of its measured place."], "notes_on_the_results": {"notes": ["Relaxed GdScO₃: space group Pnma, 20 atoms in the primitive cell, 12.19 Å³ per atom, 6.81 g/cm³", "Neighbours: Gd has 8 O at 2.25 to 2.84 Å [1 more O at 3.34 Å]. Sc has 6 O (2 at 2.07, 2 at 2.09 and 2 at 2.10 Å) [ScO₆ octahedron]. O1 has 2 Sc at 2.10 Å and 2 Gd at 2.25 and 2.35 Å. O2 has 2 Sc at 2.07 and 2.09 Å and 3 Gd (1 at 2.28, 1 at 2.55 and 1 at 2.84 Å). The shortest Gd–Sc distance is 3.19 Å, Gd–Gd 3.80 Å and Sc–Sc 3.94 Å.", "Formation energy: −3.752 eV per atom, from ferromagnetic hcp Gd (space group P6_3/mmc), hcp Sc (space group P6_3/mmc, ferromagnetic in the lowest state that our search found in HSEsol, unlike the real metal) and O₂ molecules.", "Magnetism: antiferromagnetic, with no net moment. Spins are opposed in all of the Gd–Gd pairs at 3.80 Å and in all at 4.00 Å. The spins form alternating (110) layers, 2.3 Å apart. The pairs that O bridges at over 140° are Gd–O–Gd at 5.25 Å (154°), all parallel. The moments within atomic spheres, whose radii are about 0.4 of each atom's shortest bond and so grow with it, are Gd ±6.85 μB. r²SCAN searched the magnetic orders from 14 collinear starts, and its best with opposed spins was then relaxed in HSEsol, as were parallel spins. In HSEsol it lies 1.1 meV per Gd below them. In r²SCAN itself, the best order with opposed spins lies 1.6 meV per Gd below parallel spins.", "r²SCAN had relaxed the crystal to 12.51 Å³ per atom.", "Band gap (HSEsol): 6.21 eV, direct, at Γ. On this structure r²SCAN's gap is 4.71 eV, and direct."]}, "run_times": {"this_calculation": ["r²SCAN single point, 10 runs (20 atoms, spin-polarised): from 9 s to 31 s (both of those: 24 k-points, light settings) on 4 vCPUs, summing to 2.8 min.", "r²SCAN single point, 14 runs (spin-polarised): from 9 s (40 atoms, 12 k-points, light settings) to 81 s (20 atoms, 150 k-points) on 16 vCPUs, summing to 4.7 min.", "r²SCAN relaxation (20 atoms, 36 k-points, spin-polarised, 6 steps): 14 s on 16 vCPUs (Intel Xeon).", "HSEsol single point, 4 runs (20 atoms, 18 k-points, spin-polarised): 80 s to 1.9 min each on 16 vCPUs, summing to 6.1 min.", "PBEsol+U single point, 2 runs (20 atoms, 18 k-points, spin-polarised): 7 to 9 s each on 4 vCPUs (AMD EPYC).", "HSEsol relaxation, 2 runs (20 atoms, 18 k-points, spin-polarised, 6 steps): 5.0 to 6.1 min each on 16 vCPUs (AMD EPYC).", "r²SCAN single point with band energies, 2 runs (20 atoms, 150 k-points, spin-polarised): 17 s (bands at 4 k-points) and 25 s (bands at 70 k-points) on 16 vCPUs (AMD EPYC).", "HSEsol single point with band energies (20 atoms, 24 k-points, bands at 1 k-point, spin-polarised): 85 s on 16 vCPUs (AMD EPYC).", "Together these used 6.7 vCPU-hours."]}}